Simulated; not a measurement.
{"material": "amorphous SiO₂/largely crystalline HfO₂ with an oxide layer of 75% Ba and 25% Cs", "family": "dipole layers between amorphous silica and largely crystalline hafnia", "design": {"dopant": "Ba", "codopant": "Cs", "share": 25}, "added_cations_1e14_per_cm2": {"Ba": 5.44, "Cs": 1.81}, "method": "Learned potentials made this structure. NEP89 quenched the two films, and PET-MAD relaxed them, and then, with every mass set to 25 u, melted the middle of the stack at 5000 K, held it at 3200 K for 4.5 ps, cooled it to 1400 K in 9 ps and then to 100 K, and relaxed it. r²SCAN at 500 eV (PAW, Γ point, dipole correction) then relaxed it for up to 12 steps, towards 0.12 eV/Å. Atoms tagged 0 stayed where the potentials put them, and those tagged 2 moved as one body. The undoped stacks' and crystalline oxides' values were calculated beforehand in the DFT code, with the same PAW files. A threshold shift is the vacuum step of a blank, which is the same stack with a layer of HfO₂, less this stack's.", "check_against_measurements": "This method missed its check: for six elements, differences between mean shifts were 0.32 V off, where 0.25 was allowed and predicting no change gives 0.44. That supports a large change's direction, and not its size. The other quantities are unchecked. No measured shift was compared for Ba. No measured shift was compared for Cs.", "limits": "There is no silicon channel, gate metal or fixed charge, and the layer was put at the interface by hand. The potentials have no explicit long-range electrostatics. PET-MAD's energies favour large dipoles more than r²SCAN's do, so it probably exaggerates differences between layers. The slab's free faces can set its gap. The melt's height is fixed by an assumed volume for each oxide, which the added thickness mostly repeats.", "note": "This is one small glass. Its step scatters from glass to glass by 0.6 to 1.2 V, depending on the layer, so only the mean of many is a prediction. A state's shares are as the DFT code divides it among the atoms, and another division would give other shares.", "zero_of_the_shifts": "The blank only adds HfO₂ to HfO₂, which should shift nothing, yet its vacuum step lies 0.26 ± 0.05 V from that of the stack with no layer, for an unknown cause. So the zero of these shifts is unsure by about that much, and those from the blank were mostly more negative than the measured ones.", "threshold_shift_of_all_cells_V": {"mean": -1.542, "standard_error": 0.089, "cells": 127, "mean_from_the_stack_with_no_layer": -1.273}, "r2SCAN": {"vacuum_step_hafnia_less_silica_eV": -0.638, "slab_gap_eV": 4.109, "highest_filled_state_shares": {"O": 0.94, "Si": 0.03, "Hf": 0.0, "Ba": 0.02, "Cs": 0.02}, "lowest_empty_state_shares": {"O": 0.45, "Si": 0.02, "Hf": 0.5, "Ba": 0.02, "Cs": 0.01}, "threshold_shift_V": -0.751, "largest_force_left_eV_per_angstrom": 0.104, "dopants": {"Ba": {"effective_coordination_number": 5.39, "oxygen_bond_angstrom": 2.666, "share_of_its_oxygens_on_Si": 0.44, "share_of_its_oxygens_on_Hf": 0.56}, "Cs": {"effective_coordination_number": 7.17, "oxygen_bond_angstrom": 3.17, "share_of_its_oxygens_on_Si": 0.44, "share_of_its_oxygens_on_Hf": 0.56}}, "Si_O_Si_bridges": 46, "oxygens_on_one_Si": 5, "O_O_bonds": 0}, "structure_from_the_learned_potentials": {"cell_angstrom": [10.5, 10.5, 30.0], "elements": "O O O Si O O Si Si O O O O O O Si O O Si Si O O O Si O O Si Si Si Si O O O Si Si O O O O O O O O O Si O Si O O O O O O Si Si Si O Si O Si O Si O O Si O Si Si O O O O O O O Hf O O O Hf O O O Hf O O O O Hf Hf Hf O Hf Hf Hf O Hf Hf O Hf O Hf Hf O O O Hf Hf O O O O O Hf O O O Hf O O O Hf Hf O Hf O Hf Hf O O O O O O O O O Hf O O O O O O O Ba Cs O Cs O Ba O Ba O O O Ba O Ba Ba", "tags": "001010111011001110000110000011110101011110001100110011000111111100001100212122211211121222112121112111212212211112122212222121111112221122221212111111111111111", "positions_angstrom": [[1.993, 1.491, 8.897], [4.124, 2.274, 7.5], [2.338, 9.504, 12.321], [9.264, 4.665, 5.976], [8.854, 8.783, 10.063], [5.684, 2.677, 5.469], [6.098, 10.284, 8.839], [3.838, 4.101, 11.068], [8.481, 0.705, 10.652], [8.797, 4.752, 7.53], [7.595, 8.878, 12.349], [0.906, 5.776, 9.827], [2.145, 7.383, 7.96], [10.11, 0.345, 8.652], [6.623, 5.405, 10.69], [0.304, 10.284, 11.18], [3.572, 3.726, 9.55], [0.971, 0.713, 7.89], [4.201, 2.12, 5.894], [4.209, 0.537, 5.532], [8.827, 8.846, 5.985], [4.253, 2.666, 11.73], [9.64, 10.215, 10.073], [0.707, 1.694, 6.607], [6.186, 9.282, 5.965], [2.077, 8.446, 6.727], [9.853, 7.606, 6.295], [4.667, 9.713, 6.353], [5.313, 1.45, 11.29], [4.251, 9.09, 14.227], [7.677, 4.818, 11.758], [6.734, 4.777, 9.2], [0.854, 7.152, 8.925], [8.959, 4.41, 12.696], [7.365, 2.613, 7.599], [5.092, 5.134, 11.224], [4.688, 10.034, 7.941], [4.751, 0.215, 12.136], [8.404, 8.106, 14.722], [0.927, 8.315, 10.063], [2.974, 0.841, 14.069], [10.065, 7.369, 7.922], [2.804, 2.816, 5.321], [7.881, 3.848, 8.517], [5.647, 1.136, 9.712], [8.191, 2.203, 11.092], [1.689, 9.894, 7.332], [1.978, 3.761, 7.598], [2.485, 4.687, 11.739], [6.966, 6.952, 10.666], [3.549, 8.567, 6.052], [7.71, 10.076, 7.989], [3.604, 10.092, 13.206], [1.189, 5.69, 11.448], [2.926, 2.761, 8.467], [8.186, 3.61, 5.302], [1.425, 3.113, 6.213], [6.236, 9.206, 10.011], [8.746, 9.127, 13.545], [10.261, 8.651, 12.932], [7.446, 8.482, 10.801], [8.553, 3.13, 9.804], [6.711, 2.148, 11.796], [0.998, 8.723, 11.724], [9.304, 6.249, 5.559], [7.235, 2.443, 5.977], [7.643, 9.903, 6.378], [7.726, 0.898, 5.686], [10.388, 5.054, 12.214], [1.505, 7.103, 12.131], [0.268, 4.088, 5.642], [0.856, 7.983, 5.744], [8.34, 4.847, 24.645], [9.509, 8.352, 21.018], [1.796, 3.094, 24.269], [4.372, 4.82, 21.026], [8.338, 1.348, 24.64], [0.324, 10.095, 22.884], [9.711, 8.344, 23.17], [4.122, 3.076, 18.785], [2.556, 3.7, 15.922], [0.322, 3.096, 22.882], [8.152, 9.994, 20.535], [6.894, 0.696, 19.513], [1.879, 4.571, 20.424], [3.047, 10.102, 22.686], [1.345, 6.914, 19.743], [1.796, 10.095, 24.271], [1.797, 6.594, 24.265], [7.047, 6.595, 24.273], [10.339, 3.08, 18.81], [0.954, 2.994, 16.919], [4.463, 8.347, 23.167], [3.21, 10.203, 20.477], [3.091, 8.347, 24.637], [0.355, 1.033, 19.384], [8.111, 6.747, 20.536], [7.023, 8.374, 20.249], [7.043, 3.094, 24.27], [5.536, 1.049, 16.482], [5.441, 4.672, 18.426], [3.215, 3.067, 20.619], [0.648, 1.346, 24.697], [1.018, 5.066, 17.482], [3.091, 4.844, 24.635], [9.71, 1.345, 23.17], [0.253, 5.12, 19.413], [5.899, 8.349, 24.697], [5.572, 3.094, 22.879], [3.89, 8.308, 20.954], [4.983, 5.034, 16.531], [0.569, 8.356, 17.071], [5.398, 1.391, 18.368], [3.049, 6.597, 22.681], [1.435, 9.711, 19.667], [5.575, 6.597, 22.883], [4.458, 1.344, 23.17], [0.65, 4.848, 24.695], [2.656, 6.93, 15.634], [8.298, 10.096, 22.686], [7.046, 10.095, 24.269], [9.708, 4.846, 23.17], [8.341, 8.345, 24.643], [2.976, 5.525, 16.792], [0.65, 8.342, 24.696], [3.133, 6.451, 20.509], [0.1, 8.338, 18.898], [1.909, 1.539, 20.518], [8.8, 0.176, 13.978], [9.509, 1.157, 20.991], [4.096, 10.363, 18.721], [8.297, 6.595, 22.687], [0.325, 6.595, 22.875], [5.898, 4.845, 24.694], [4.402, 1.372, 21.044], [6.6, 3.114, 17.994], [4.462, 4.845, 23.165], [5.897, 1.345, 24.696], [3.044, 3.091, 22.682], [3.089, 1.347, 24.645], [3.813, 6.093, 18.629], [8.294, 3.099, 22.685], [9.467, 5.036, 20.993], [5.577, 10.096, 22.877], [4.463, 2.684, 14.792], [5.693, 6.787, 13.923], [9.4, 10.054, 18.889], [6.885, 8.614, 17.139], [9.345, 6.654, 18.886], [7.886, 3.075, 20.24], [1.355, 1.202, 17.614], [2.842, 9.547, 16.427], [6.823, 5.533, 19.568], [9.134, 2.792, 12.291], [8.631, 4.611, 14.215], [0.582, 1.258, 13.323], [10.306, 2.545, 15.5], [10.494, 6.715, 15.056], [7.947, 2.168, 15.378]]}, "structure_after_r2SCAN": {"cell_angstrom": [10.5, 10.5, 30.0], "elements": "O O O Si O O Si Si O O O O O O Si O O Si Si O O O Si O O Si Si Si Si O O O Si Si O O O O O O O O O Si O Si O O O O O O Si Si Si O Si O Si O Si O O Si O Si Si O O O O O O O Hf O O O Hf O O O Hf O O O O Hf Hf Hf O Hf Hf Hf O Hf Hf O Hf O Hf Hf O O O Hf Hf O O O O O Hf O O O Hf O O O Hf Hf O Hf O Hf Hf O O O O O O O O O Hf O O O O O O O Ba Cs O Cs O Ba O Ba O O O Ba O Ba Ba", "tags": "001010111011001110000110000011110101011110001100110011000111111100001100212122211211121222112121112111212212211112122212222121111112221122221212111111111111111", "positions_angstrom": [[1.993, 1.491, 8.897], [4.124, 2.274, 7.5], [2.544, 9.503, 12.098], [9.264, 4.665, 5.976], [8.897, 8.784, 10.049], [5.684, 2.677, 5.469], [6.128, 10.262, 8.839], [3.905, 4.071, 11.055], [8.557, 0.709, 10.687], [8.797, 4.752, 7.53], [7.813, 8.841, 12.398], [0.931, 5.764, 9.791], [2.145, 7.383, 7.96], [10.11, 0.345, 8.652], [6.688, 5.413, 10.726], [0.402, 10.278, 11.141], [3.617, 3.724, 9.528], [0.971, 0.713, 7.89], [4.201, 2.12, 5.894], [4.209, 0.537, 5.532], [8.827, 8.846, 5.985], [4.298, 2.611, 11.673], [9.693, 10.208, 10.089], [0.707, 1.694, 6.607], [6.186, 9.282, 5.965], [2.077, 8.446, 6.727], [9.853, 7.606, 6.295], [4.667, 9.713, 6.353], [5.417, 1.461, 11.23], [4.501, 8.805, 13.914], [7.79, 4.838, 11.76], [6.773, 4.79, 9.228], [0.854, 7.152, 8.925], [9.087, 4.416, 12.681], [7.365, 2.613, 7.599], [5.166, 5.082, 11.254], [4.688, 10.034, 7.941], [4.957, 0.22, 12.116], [8.816, 8.03, 14.721], [0.956, 8.319, 10.022], [3.212, 0.563, 14.081], [10.065, 7.369, 7.922], [2.804, 2.816, 5.321], [7.881, 3.848, 8.517], [5.71, 1.151, 9.654], [8.295, 2.223, 11.078], [1.689, 9.894, 7.332], [1.978, 3.761, 7.598], [2.523, 4.619, 11.696], [6.982, 6.973, 10.718], [3.549, 8.567, 6.052], [7.71, 10.076, 7.989], [3.808, 9.921, 13.066], [1.291, 5.683, 11.393], [2.926, 2.761, 8.467], [8.186, 3.61, 5.302], [1.425, 3.113, 6.213], [6.309, 9.238, 10.06], [9.04, 9.088, 13.548], [10.509, 8.592, 12.87], [7.521, 8.491, 10.855], [8.617, 3.128, 9.767], [6.789, 2.207, 11.734], [1.159, 8.715, 11.643], [9.304, 6.249, 5.559], [7.235, 2.443, 5.977], [7.643, 9.903, 6.378], [7.726, 0.898, 5.686], [10.482, 5.12, 12.189], [1.715, 7.088, 12.016], [0.268, 4.088, 5.642], [0.856, 7.983, 5.744], [9.145, 4.425, 24.479], [10.296, 7.94, 20.846], [2.6, 2.672, 24.103], [5.167, 4.394, 20.829], [9.142, 0.926, 24.475], [1.129, 9.673, 22.718], [10.515, 7.922, 23.004], [4.838, 2.656, 18.628], [3.243, 3.315, 15.746], [1.127, 2.674, 22.716], [8.928, 9.59, 20.386], [7.656, 0.273, 19.359], [2.646, 4.182, 20.326], [3.852, 9.68, 22.52], [2.114, 6.526, 19.611], [2.601, 9.673, 24.106], [2.601, 6.172, 24.099], [7.852, 6.173, 24.107], [11.085, 2.701, 18.676], [1.617, 2.681, 16.752], [5.267, 7.925, 23.002], [3.963, 9.787, 20.311], [3.895, 7.925, 24.472], [1.102, 0.63, 19.188], [8.881, 6.328, 20.389], [7.792, 7.963, 20.171], [7.848, 2.672, 24.104], [6.204, 0.665, 16.372], [6.152, 4.275, 18.318], [3.958, 2.652, 20.466], [1.452, 0.924, 24.532], [1.799, 4.696, 17.385], [3.896, 4.422, 24.47], [10.515, 0.923, 23.004], [1.029, 4.727, 19.294], [6.704, 7.927, 24.532], [6.377, 2.672, 22.714], [4.656, 7.897, 20.782], [5.726, 4.595, 16.406], [1.236, 7.965, 16.913], [6.121, 0.985, 18.261], [3.854, 6.175, 22.516], [2.21, 9.318, 19.432], [6.38, 6.175, 22.717], [5.262, 0.922, 23.004], [1.454, 4.426, 24.529], [3.369, 6.532, 15.474], [9.103, 9.674, 22.521], [7.85, 9.673, 24.104], [10.513, 4.424, 23.004], [9.146, 7.923, 24.477], [3.703, 5.122, 16.616], [1.454, 7.92, 24.53], [3.898, 6.043, 20.354], [0.844, 7.929, 18.766], [2.672, 1.121, 20.311], [9.144, 0.144, 13.937], [10.29, 0.743, 20.826], [4.842, 9.933, 18.56], [9.102, 6.173, 22.521], [1.13, 6.173, 22.71], [6.703, 4.423, 24.529], [5.171, 0.958, 20.864], [7.331, 2.707, 17.912], [5.266, 4.423, 23.0], [6.701, 0.923, 24.53], [3.848, 2.669, 22.517], [3.894, 0.925, 24.48], [4.548, 5.701, 18.465], [9.099, 2.677, 22.52], [10.23, 4.623, 20.849], [6.382, 9.674, 22.711], [5.063, 2.157, 14.623], [6.16, 6.605, 13.986], [10.154, 9.642, 18.738], [7.371, 8.167, 17.198], [10.112, 6.233, 18.741], [8.666, 2.668, 20.093], [1.969, 0.83, 17.357], [3.426, 9.212, 16.296], [7.588, 5.146, 19.394], [9.265, 2.809, 12.251], [8.83, 4.584, 14.214], [0.914, 1.285, 13.175], [10.852, 2.537, 15.37], [10.998, 6.591, 14.9], [8.45, 2.169, 15.486]]}, "run_times": ["melt and quench of 2 cells with the learned potential PET-MAD, 64 runs (159 atoms): 1,975 to 6,452 s each on 4 vCPUs (AMD EPYC, Intel Xeon).", "r²SCAN relaxation, 127 runs (159 atoms): 155 to 1,009 s each on 16 vCPUs (AMD EPYC, Intel Xeon).", "HSE06 single point, 4 runs (159 atoms): 439 to 896 s each on 16 vCPUs (AMD EPYC, Intel Xeon).", "r²SCAN relaxation (159 atoms): 468 s on 16 vCPUs (AMD EPYC)."]}